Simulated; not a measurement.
{"formula": "Li2MgUTe4", "space_group": "P2/m", "property": "magnetic ground state among collinear orders", "method": {"name": "r²SCAN+rVV10", "program": "dft", "known_error": "On compounds of Ce, Yb and the actinides in our tests, it told rightly whether a magnet has a net moment or is an antiferromagnet in 29 of 41, and gave moments to 30 of 43 that have no magnetic order. Its competing phases and elements may have used any of our builds. Put on one zero, their energies agreed within 0.13 meV per atom in nine of ten, but about one magnetic run in fifty ended in another state."}, "notes": ["The moments are spins alone, and a site's is that within a sphere whose radius is about 0.4 of its atom's shortest bond.", "A label such as Te1 counts that element's sites, in the structure's order.", "The values with spin–orbit coupling rest on a further run, with no atom moved and the spins started along c. All the others leave it out. A small change in an actinide's spin doesn't show that the coupling matters little.", "A partly filled 5f shell has several states in r²SCAN, and a calculation can end in one that is up to 0.1 eV per atom above the lowest, with another gap and another ranking of the magnetic orders. In our tests, r²SCAN's volumes for metals with moments on uranium ran from 4% too small to 7% too large.", "The moments on uranium are the spins alone, without the orbital moment, which opposes the spin and is usually as large or larger. The real moments on uranium, and their order, may be quite different, and in many such metals they vanish.", "DFT can miss strong correlation in the 5f bands of uranium, so the real states at the Fermi level may be quite different.", "r²SCAN+rVV10 can give a metal moments that are too large, or that the real one lacks, and can choose the wrong order."], "caution": "Some of these results are doubtful; see the notes after them.", "structure": {"cell": {"a": 7.319, "b": 4.307, "c": 7.395, "beta": 109.45}, "sites": [["Li", "1a", 0, 0, 0], ["Li", "1e", 0.5, 0.5, 0], ["Mg", "1f", 0, 0.5, 0.5], ["U", "1g", 0.5, 0, 0.5], ["Te", "2m", 0.2408, 0, 0.7442], ["Te", "2n", 0.2454, 0.5, 0.242]], "relaxed_in": "r²SCAN+rVV10", "starting_structure": "a calculated one from the Alexandria database"}, "values": {"magnetic_order": "antiferromagnetic", "kind_of_order_is_decided_in_this_method": false, "net_moment_μB_per_formula_unit": 0.0, "site_moments_μB": {"U": [2.2, -2.2], "Te1": [0.06, -0.06], "Te2": [0.07, -0.07]}, "with_spin_orbit": {"sizes_of_spin_moments_μB": {"U": 2.05}}, "without_it_on_the_same_k_points": {"sizes_of_spin_moments_μB": {"U": 2.19}}, "list_of_orders": [{"order": "the ground state's order (spins opposed in none of the U–U pairs at 4.31 Å, none at 7.32 Å and all at 7.39 Å)", "energy_meV_per_magnetic_atom": -0.6}, {"order": "parallel spins", "energy_meV_per_magnetic_atom": 0}, {"order": "spins opposed in none of the U–U pairs at 4.31 Å, all at 7.32 Å and all at 7.39 Å", "energy_meV_per_magnetic_atom": 2.6}, {"order": "spins opposed in half of the U–U pairs at 4.31 Å, half at 7.32 Å and all at 7.39 Å", "energy_meV_per_magnetic_atom": 3.0}, {"order": "spins opposed in all of the U–U pairs at 4.31 Å, none at 7.32 Å and all at 7.39 Å", "energy_meV_per_magnetic_atom": 13.2}]}, "ground_state": {"method": "r²SCAN+rVV10", "program": "dft", "energy_above_hull_meV_per_atom": 42}, "notes_on_the_results": {"notes": ["By their coarse meshes of k-points, the list's energies can be several meV off.", "The magnetic order is undecided, since the lowest states are too close to rank with confidence. One of them has a net moment of 2.0 μB per formula unit, and the values are for another. Spins are parallel out to 7.32 Å, and opposed in all of the U–U pairs at 7.39 Å and in 1/3 at 8.49 Å. The spins form alternating (001) layers, 7.0 Å apart.", "This is the lowest state found from ten collinear starts. The list's distances and energies, per U, are from rougher runs with fewer k-points, on the structure relaxed from parallel spins. With the full k-points, and relaxed only where that promised a gain, this state lies 2.6 meV per U below parallel spins. Relaxing this order promised next to no gain, so its structure is the one to which the parallel start relaxed. The list leaves out further states, from +5.4 up."]}}